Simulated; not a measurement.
{"formula": "CaSnSiO5", "space_group": "C2/c", "property": "the bulk modulus, at the volume where the RPA's energy is least", "method": {"name": "the RPA on the bulk modulus, starting from the crystal as relaxed in r²SCAN", "program": "VASP 6.6.1; our DFT code", "by_quantity": ["bulk modulus: RPA; Reuss's bound; only a stand-in for this quantity"], "in_general": "Exact exchange plus correlation in the random-phase approximation (RPA), on r²SCAN's orbitals (usually PBEsol's with Na), at five volumes, without vibrations. The ground state's method gives the curve's shape. Against measurements listed by Goldzak et al. (2022) and Levämäki et al. (2014), it missed on average by 2% for seven simple insulators, 4% for ten nonmagnetic transition metals and 7% for five soft metals. r²SCAN missed by 3, 8 and 6%. VASP gives the exchange and correlation energies, or our DFT code for a soft metal, and the other repeats them only in a separate check. Our own scripts choose the cells, combine and extrapolate the runs, and fit the curve.", "caveats": ["The error is judged from the energies' scatter and their changes with the settings, and from the error of the volume, on which a modulus depends steeply. It leaves out the RPA's own error."]}, "notes": ["VASP calculated the energy by the RPA, with exact exchange, on r²SCAN's orbitals, at 10.03, 11.09, 12.25, 13.54 and 14.97 Å³ per atom. The cell's shape changes as it does under a slight pressure in r²SCAN. At each volume, r²SCAN relaxed the atoms.", "The error is judged from the energies' scatter and their changes with the settings, and from the error of the volume, on which a modulus depends steeply. It leaves out the RPA's own error. The calculations went as far as 18 k-points, with reduced cutoffs on the finest mesh."], "values": {"bulk_modulus_by_the_RPA_in_GPa": "123 (Reuss's bound; only a stand-in for this quantity)"}, "structure": {"cell": {"a": 6.696, "b": 8.902, "c": 7.172, "beta": 113.5}, "sites": [["Ca", "4e", 0, 0.3369, 0.25], ["Sn", "4a", 0, 0, 0], ["Si", "4e", 0, 0.6813, 0.25], ["O", "4e", 0, 0.0876, 0.25], ["O", "8f", 0.1093, 0.2131, 0.628], ["O", "8f", 0.1752, 0.4334, 0.9123]], "relaxed_in": "r²SCAN", "starting_structure": "a measured one from the Crystallography Open Database"}, "notes_on_the_results": {"notes": ["Bulk modulus by the RPA: 123 ± 7 GPa, at zero pressure and without vibrations. That is at 12.19 Å³ per atom, where its energy is least.", "From the same cells r²SCAN gives 120 GPa, at its own 12.25 Å³ per atom. The two methods' own moduli differ by no more than the error, so this doesn't settle which is the larger.", "Both methods' values here are for a cell whose shape is free, which is Reuss's bound. This crystal yields unevenly, so in r²SCAN Hill's mean, which a ground state's stiffness gives, is about 5% higher. That difference comes from the definition, and not from the method.", "At those volumes the RPA's energy lies 211, 45, 0, 50 and 171 meV per atom above the lowest of them, and r²SCAN's figures are 220, 50, 0, 42 and 157.", "r²SCAN's curve is scaled and tilted to fit the RPA's energies, which scatter about it by 1.5 meV per atom. The symmetry is kept, so nothing here tests whether the crystal is stable.", "The exact exchange has a correction for the frozen outer core of Si and Sn, from separate runs with and without those shells in the valence."], "on_the_method": {"uncertainty_of_the_calculation": {"bulk modulus": "7 GPa"}}}, "run_times": {"this_calculation": ["Our DFT code, r²SCAN relaxation in a fixed cell, 9 runs (16 atoms, 245 k-points): from 9 s (1 step) to 59 s (5 steps) on 16 vCPUs, summing to 3.5 min."]}}